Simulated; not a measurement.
{"formula": "C17H13F4NOS", "space_group": "P-1", "property": "band gap", "method": {"name": "HSE06, without phonons or spin–orbit coupling, but for the values that name the coupling", "program": "dft", "known_error": ""}, "notes": ["Coordinates of k are in the reciprocal axes of the conventional cell."], "values": {"band_gap_eV": 3.83, "gap_type": "indirect", "valence_top_at": "zone-boundary point k = (0, 0, 0.5)", "conduction_bottom_at": "zone-boundary point k = (0.5, 0, 0.5)", "least_direct_gap_eV": 3.89, "least_direct_gap_at": "zone-boundary point k = (0, 0.5, 0.5)", "band_gap_with_spin_orbit_eV": 3.83}, "structure": {"cell": {"a": 6.134, "b": 9.685, "c": 12.724, "alpha": 82.56, "beta": 80.97, "gamma": 72.19}, "sites": [["C", "2i", 0.0278, 0.0827, 0.313], ["C", "2i", 0.0354, 0.8777, 0.2186], ["C", "2i", 0.0663, 0.0283, 0.7017], ["C", "2i", 0.0824, 0.8125, 0.6039], ["C", "2i", 0.2067, 0.7809, 0.9893], ["C", "2i", 0.196, 0.4271, 0.1003], ["C", "2i", 0.2102, 0.4804, 0.1943], ["C", "2i", 0.2267, 0.0937, 0.2473], ["C", "2i", 0.236, 0.889, 0.1537], ["C", "2i", 0.2504, 0.3295, 0.5707], ["C", "2i", 0.3287, 0.9978, 0.1701], ["C", "2i", 0.3747, 0.6311, 0.823], ["C", "2i", 0.3771, 0.1964, 0.6365], ["C", "2i", 0.3898, 0.6858, 0.9161], ["C", "2i", 0.3984, 0.3451, 0.0457], ["C", "2i", 0.4229, 0.4529, 0.2317], ["C", "2i", 0.432, 0.278, 0.9448], ["H", "2i", -0.0001, 0.2739, 0.3879], ["H", "2i", 0.0382, 0.2052, 0.796], ["H", "2i", 0.0669, 0.8671, 0.5232], ["H", "2i", 0.0308, 0.4488, 0.0716], ["H", "2i", 0.0681, 0.7331, 0.024], ["H", "2i", 0.0543, 0.5438, 0.2386], ["H", "2i", 0.1287, 0.8876, 0.9486], ["H", "2i", 0.2105, 0.6524, 0.7931], ["H", "2i", 0.2664, 0.7628, 0.6098], ["H", "2i", 0.3046, 0.1771, 0.2564], ["H", "2i", 0.3447, 0.2172, 0.7208], ["H", "2i", 0.4305, 0.4972, 0.3045], ["H", "2i", 0.4382, 0.8219, 0.3886], ["O", "2i", 0.2883, 0.2872, 0.8849], ["N", "2i", 0.3371, 0.7964, 0.0719], ["S", "2i", 0.3178, 0.0326, 0.6139], ["F", "2i", 0.0195, 0.3557, 0.5875], ["F", "2i", 0.2952, 0.4494, 0.5946], ["F", "2i", 0.3139, 0.3199, 0.4652], ["F", "2i", 0.478, 0.9887, 0.8909]], "relaxed_in": "r²SCAN+rVV10", "starting_structure": "a measured one from the Crystallography Open Database"}, "ground_state": {"method": "r²SCAN+rVV10", "program": "dft", "energy_above_hull_meV_per_atom": 238, "band_gap_eV": 3.04, "magnetic_order": "none"}, "notes_on_the_results": {"notes": ["Spin–orbit coupling doesn't change the gap in r²SCAN on this structure, and so is taken not to change HSE06's.", "The remaining notes are on the crystal's structure and ground state.", "Its volume ends 6% smaller than in the measured structure from which it began. The calculation leaves out thermal and zero-point expansion."]}, "run_times": {"this_property": ["HSE06 single point with band energies (74 atoms, 12 k-points, bands at 7 k-points): 42 s on 32 vCPUs (Intel Xeon).", "r²SCAN single point, 2 runs (74 atoms): 7 s (16 k-points) and 21 s (72 k-points) on 16 vCPUs (AMD EPYC).", "r²SCAN single point with band energies, 2 runs (74 atoms, 16 k-points): 21 s (bands at 52 k-points) and 24 s (bands at 76 k-points) on 16 vCPUs (AMD EPYC).", "r²SCAN+SOC single point with band energies (74 atoms, 16 k-points, with a search for the band edges over many further k-points): 33 s on 16 vCPUs (AMD EPYC).", "Together these used 51 vCPU-minutes.", "Of these, the runs added for a study of the band edges with spin–orbit coupling (methods run: r²SCAN, r²SCAN+SOC) used 28 vCPU-minutes.", "A calculation may also rest on runs that weren't added for it."]}}